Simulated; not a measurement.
{"formula": "Ce2MnO4", "space_group": "Fd-3m", "property": "refractive index and optical absorption", "method": {"name": "r²SCAN+U by independent particles, moved to HSE06's gap, without excitons, local fields, phonons or spin–orbit coupling", "program": "dft", "known_error": "We have no test on magnets, and in our tests on 54 other crystals with direct gaps over 1.2 eV, it missed the refractive index measured below the gap by 3% on average."}, "notes": ["Spin–orbit coupling, which is left out, splits a partly filled f shell, and may change the gap and this spectrum markedly.", "HSE06 can hold up moments and open a false gap in a compound that is really a metal, as many with one d electron or a mixed valence are.", "The onsets share the error of HSE06's gap. In our tests on 44 magnetic insulators of 3d metals, HSE06 missed the measured gap, mostly an edge of absorption, by 0.7 eV on average, and was usually too wide.", "The remaining notes are on the crystal's structure and ground state.", "In our tests on oxides, the gap in r²SCAN with a U missed measured ones by 0.5 eV on average, and was about as often too wide as too narrow.", "r²SCAN+U can choose the wrong magnetic order, or give one to a crystal that really has none."], "caution": "Some of these results are doubtful; see the notes after them.", "structure": {"origin_choice": 2, "cell": {"a": 9.771}, "sites": [["Ce", "16c", 0, 0, 0], ["Mn", "8b", 0.375, 0.375, 0.375], ["O", "32e", 0.2459, 0.2459, 0.2459]], "relaxed_in": "r²SCAN+U (U = 1 eV on Ce and 1.7 eV on Mn)", "starting_structure": "a calculated one from the Open Quantum Materials Database"}, "values": {"refractive_index_at_long_wavelengths": 2.01, "electronic_permittivity": 4.04, "refractive_index_at_589_nm": 2.14, "abbe_number": null, "onset_of_direct_absorption_at_1_per_μm_eV": 1.94, "onset_above_band_gap_eV": 0.05, "onset_of_direct_absorption_at_10_per_μm_eV": 5.15, "direct_absorption_at_589_nm_per_μm": 1.7, "efficiency_of_an_ideal_solar_cell_0.5_μm_thick_by_direct_absorption_percent": 22.1}, "ground_state": {"method": "r²SCAN+U", "program": "dft", "energy_above_hull_meV_per_atom": 224, "magnetic_order": "antiferromagnetic", "kind_of_order_is_decided_in_this_method": false}, "notes_on_the_results": {"notes": ["Every transition is moved up by 1.31 eV, which makes the least direct gap 1.88 eV, as in HSE06. That is also its band gap.", "The transition across r²SCAN+U's least direct gap, at Γ, is weak: its Kane energy 2|p|²/m is 0.07 eV, as a mean over polarisations. The first transition at that point whose mean Kane energy is 1 eV or more lies 2.80 eV higher.", "Some polarisation reaches 1 per μm at 1.91 eV, and at 2.22 eV all of them do, a spread of 0.31 eV.", "Up to 9 eV, the mean ε₂, smoothed by 0.1 eV, has peaks of 1.2 at 2.8 eV and 4.9 at 8.2 eV.", "Light of 589 nm lies above the direct gap, so the index there is the real part of a complex one, which we haven't tested and which can change fast with the wavelength. The mean index rises by 0.0122 from 656 to 486 nm, for an Abbe number of 93.1, which doesn't count, since the crystal absorbs at or near those wavelengths.", "Sunlight (AM1.5G) offers 17.4 mA/cm² above the band gap of 1.88 eV, of which a film 500 nm thick on a mirror, with no reflection at its front, absorbs 15.2. With only the radiative loss of a perfect absorber with that gap, a film's efficiency would be 22.1%. That is as uncertain as the absorption near the edge.", "The shift exceeds the gap that it corrects, so the strength of the absorption near the edge is uncertain. Where that absorption is strong, the index is uncertain too, even at long wavelengths. In a magnet one shift for all transitions is crude, and those within an ion's own shell, which colour many such crystals, are missing. Its magnetic order, with its orbitals, has less symmetry than the given structure, and so adds to any difference between polarisations. Domains, or warmth, would average that part out. r²SCAN+U misplaces the f levels of Ce, so the transitions from or to them are unreliable.", "The order of its spins splits polarisations that the given structure makes alike, so the spread of the onsets is unsure, and the birefringence may owe something to that order.", "The remaining notes are on the crystal's structure and ground state.", "One compound that might be among its lowest competing phases, Ce₁₆O₂₇ (from the Materials Project, space group P1, with 86 atoms in its primitive cell), went uncalculated, so the energy above the hull may be too low.", "The lowest calculated mixture of competing phases rests on the fitted energy of Mn, with which that metal's compounds are usually off by 0.1 eV for each of its atoms, and seldom by over 0.3. Alloys and other metal-rich compounds of Mn are left out in r²SCAN+U, and one of them might lower the mixture.", "The magnetic order is undecided, since the lowest states are too close to rank with confidence.", "The gap depends on the order: in r²SCAN+U and on the same k-points, another state, with a net moment of 1.0 μB per formula unit, has a gap that is 0.08 eV narrower."]}, "run_times": {"this_property": ["HSE06 single point with band energies (14 atoms, 3×3×3 k-mesh, bands at 4 k-points, spin-polarised): 2.0 min on 16 vCPUs (AMD EPYC).", "r²SCAN+U single point with independent-particle optics, 2 runs (14 atoms, 6×6×6 k-mesh, spin-polarised): 42 s (1 k-point for the optics, 78 empty bands) and 14 min (106 empty bands, k·p interpolation between the k-points) on 16 vCPUs.", "Together these used 4.5 vCPU-hours."]}}